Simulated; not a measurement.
{"formula": "Cs2TeS4", "space_group": "C2/m", "property": "effective masses", "method": {"name": "r²SCAN+rVV10 without spin–orbit coupling or phonons, as the bare bands' conductivity masses, averaged over each edge's carriers at 300 K", "program": "The DFT code and BoltzTraP2 26.3.1", "known_error": "In our tests against HSE06 with spin–orbit coupling, r²SCAN's mean masses were 8% off for the electrons of 12 semiconductors and 13% off for the holes of nine, which were mostly too light."}, "notes": ["A carrier's mass is the harmonic mean over directions.", "The distance to the next band is the least at one k-point, among the states within 0.1 eV of the edge.", "Spin–orbit coupling on its heavy atoms can change the masses markedly.", "Coordinates of k are in the reciprocal axes of the conventional cell.", "The remaining notes are on the crystal's structure and ground state.", "The gap in r²SCAN+rVV10 is typically 20 to 30% too narrow, by our tests."], "values": {"electron_mass_mₑ": 0.69, "electron_masses_by_direction_mₑ": {"at 8° from c": 0.42, "at 8° from the normal to the bc plane": 0.84, "along b": 1.3}, "electron_density_of_states_mass_mₑ": 0.71, "effective_density_of_conduction_states_at_300_K_per_cm3": 1.5e+19, "conduction_bottom_at": "zone-boundary point k = (1, 0, −0.5)", "distance_to_the_next_conduction_band_eV": 0.47, "hole_mass_mₑ": 1.1, "hole_masses_by_direction_mₑ": {"along c": 0.51, "along b": 1.2, "normal to the bc plane": 18}, "hole_density_of_states_mass_mₑ": 4.8, "effective_density_of_valence_states_at_300_K_per_cm3": 2.7e+20, "valence_top_at": "near k = (0.76, 0.44, −0.3)", "distance_to_the_next_valence_band_eV": 0.37}, "structure": {"cell": {"a": 11.503, "b": 8.327, "c": 5.068, "beta": 112.41}, "sites": [["Cs", "4i", 0.3216, 0, 0.6903], ["Te", "2a", 0, 0, 0], ["S", "8j", 0.0663, 0.2316, 0.7068]], "relaxed_in": "r²SCAN+rVV10", "starting_structure": "a calculated one, made by putting other elements into a structure from the Materials Project or the Crystallography Open Database and relaxing it with the learned potential PET-OMat"}, "ground_state": {"method": "r²SCAN+rVV10", "program": "dft", "energy_above_hull_meV_per_atom": 3, "magnetic_order": "none"}, "run_times": {"this_property": ["r²SCAN+rVV10 single point with band energies, 2 runs (7 atoms, 36 k-points): 7 s (bands at 1 k-point) and 14 s (bands at 78 k-points) on 4 vCPUs.", "r²SCAN+rVV10 single point with band energies, 4 runs (7 atoms, 36 k-points): from 8 s (bands at 284 k-points) to 11 s (bands at 320 k-points) on 16 vCPUs (AMD EPYC), summing to 39 s.", "BoltzTraP2, band interpolation and Boltzmann transport (7 atoms, 4 bands, 591 irreducible k-points): 10 s on 4 vCPUs (Intel Xeon).", "Together these used 12 vCPU-minutes."]}}